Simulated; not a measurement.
{"formula": "Ca2NbMoO6", "space_group": "P2_1/c", "property": "electric field gradients and quadrupole couplings", "method": {"name": "r²SCAN+U (U = 2.7 eV on Mo)", "program": "dft", "known_error": "In our tests on 74 crystals, none a known magnet or with a U, 83 quadrupole couplings lay typically 10% from the measured ones, but small ones can be far off, and in four salts with nearly degenerate d orbitals Fe's Mössbauer splittings were mostly 1.6 to 3 times too large."}, "notes": ["The gradients are for atoms at rest. Vzz is the tensor's principal value of largest size. A coupling is the size of eQVzz/h, for the isotope's tabulated quadrupole moment Q (Stone, IAEA, INDC(NDS)-0833, 2021). A site's number counts its element's sites in the structure's order.", "The gradients are those of the magnetic state, whose order, uneven filling of the orbitals or slight distortion can give a site a gradient or an asymmetry that the structure's symmetry forbids. Where it makes a site's atoms differ, the largest is given. An NQR line leaves out the hyperfine field of that order, which would split it.", "The remaining notes are on the crystal's structure and ground state.", "A non-collinear magnetic order, of which none was calculated, may be lower.", "The gap in r²SCAN+U may be too narrow, but a U on Mo or W can also open a gap in a crystal that is really a metal.", "r²SCAN+U can choose the wrong magnetic order, or give one to a crystal that really has none."], "caution": "Some of these results are doubtful; see the notes after them.", "values": {"sites": {"Ca": {"Vzz_1e21_V_per_m2": -2.3, "asymmetry": 0.25, "isotope": "43Ca", "quadrupole_coupling_size_MHz": 2.27, "highest_NQR_line_MHz": 0.484}, "Nb": {"Vzz_1e21_V_per_m2": -1.84, "asymmetry": 0.67, "Vzz_axis": "at 44° to its shortest bond (to O)", "isotope": "93Nb", "quadrupole_coupling_size_MHz": 14.3, "highest_NQR_line_MHz": 2.29}, "Mo": {"Vzz_1e21_V_per_m2": -1.06, "asymmetry": 0.85, "isotope": "95Mo", "quadrupole_coupling_size_MHz": 0.567, "highest_NQR_line_MHz": 0.153}, "O1": {"Vzz_1e21_V_per_m2": 2.84, "asymmetry": 0.71, "isotope": "17O", "quadrupole_coupling_size_MHz": 1.76, "highest_NQR_line_MHz": 0.487}, "O2": {"Vzz_1e21_V_per_m2": 2.68, "asymmetry": 0.81, "isotope": "17O", "quadrupole_coupling_size_MHz": 1.66, "highest_NQR_line_MHz": 0.453}, "O3": {"Vzz_1e21_V_per_m2": 3.03, "asymmetry": 0.22, "isotope": "17O", "quadrupole_coupling_size_MHz": 1.87, "highest_NQR_line_MHz": 0.557}}}, "structure": {"cell": {"a": 5.483, "b": 5.678, "c": 9.6, "beta": 125.04}, "sites": [["Ca", "4e", 0.2392, 0.0534, 0.7522], ["Nb", "2a", 0, 0, 0], ["Mo", "2d", 0.5, 0, 0.5], ["O", "4e", 0.1351, 0.211, 0.4447], ["O", "4e", 0.2457, 0.6932, 0.4521], ["O", "4e", 0.3414, 0.0365, 0.2422]], "relaxed_in": "r²SCAN+U (U = 2.7 eV on Mo)", "starting_structure": "a guess, made by putting other elements into a known structure and scaling its cell"}, "ground_state": {"method": "r²SCAN+U", "program": "dft", "energy_above_hull_meV_per_atom": 0, "magnetic_order": "antiferromagnetic"}, "notes_on_the_results": {"notes": ["By Löwdin's projections, Nb's d orbitals hold 3.10 electrons, and dxy + dx²−y² − (dxz + dyz)/2 − dz² is −0.05, with z along the axis of Vzz. These counts move charge from anions to cations, so they compare only between sites with like neighbours, and to about 0.03 electron. A positive imbalance makes Vzz more positive, but uneven p orbitals, which aren't counted, often outweigh it.", "Where the asymmetry is near 1, Vzz's sign and axis say little.", "The remaining notes are on the crystal's structure and ground state.", "In rougher runs, whose k-points may differ, another magnetic order lies only 0.5 meV per Mo above the one that is given, and has a gap in r²SCAN+U that is about 0.3 eV wider."]}, "run_times": {"this_property": ["r²SCAN+U single point with electric field gradients (20 atoms, 150 k-points, spin-polarised): 44 s on 16 vCPUs (AMD EPYC).", "r²SCAN+U single point (20 atoms, 150 k-points, spin-polarised): 50 s on 16 vCPUs (AMD EPYC).", "Together these used 25 vCPU-minutes."]}}